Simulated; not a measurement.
{"formula": "Sr2ScGaTe5", "space_group": "Cmc2_1", "property": "orbital make-up of the electronic states", "method": {"name": "r²SCAN+rVV10, with Löwdin's projections of the states", "program": "our DFT code", "known_error": "In our tests on 61 crystals, our DFT code and VASP agreed within 0.05 eV on a centre and 1 point on a share nine times in ten, but another choice of orbitals often changes a share by 10 to 60% of itself, and typically moves a centre by 0.1 eV, or by 0.3 for an early metal's d and 0.7 for a metal's p."}, "notes": ["Our DFT code projects the states on free atoms' orbitals, made orthogonal by Löwdin's method, and our own script averages over energy, so counts and shares are approximate.", "A shell's centre is the mean energy of the middle 80% of its filled states, over all its element's atoms, and its marks are the means around their 10% and 90% points. Its count includes its share of the bonds, so a formally empty shell has one too.", "Energies are from the valence-band top, and states are counted down to −17 eV. A shell may have gaps between its marks, so its centre is a mean and needn't be a level. Weight in a distant band can pull a mark far out, and the centre too.", "The shares of the highest filled and the lowest empty state are means over any states that are degenerate with them. Those within 0.3 eV can differ, since a flatter band nearby can outweigh that state.", "The rest of the states lies in shells that aren't named, such as most elements' outer s, or in no orbital, as between the atoms. Most metals' empty p shells aren't projected on, so their neighbours' counts and shares take in part of that weight.", "The empty d shell of Sr is projected on for the shares, and not for the counts.", "The d shells of Sr and Sc are wide enough to take in part of the neighbours' states, so their weight in the filled states can be too high.", "These states are calculated without spin–orbit coupling, which would split Te 5p.", "The remaining notes are on the crystal's structure and ground state.", "Without spin–orbit coupling, a narrow gap in r²SCAN+rVV10 of a compound of Sb, Te, Hg or Tl can be too wide as well as too narrow.", "With spin–orbit coupling a gap in r²SCAN+rVV10 is usually too narrow, so it needn't be nearer the real one than the gap without."], "structure": {"cell": {"a": 4.292, "b": 19.579, "c": 13.624}, "sites": [["Sr", "4a", 0, 0.1202, 0], ["Sr", "4a", 0, 0.1281, 0.3635], ["Sc", "4a", 0, 0.207, 0.6594], ["Ga", "4a", 0, 0.4388, 0.2514], ["Te", "4a", 0, 0.0488, 0.6376], ["Te", "4a", 0, 0.2923, 0.0162], ["Te", "4a", 0, 0.3093, 0.313], ["Te", "4a", 0, 0.3523, 0.6796], ["Te", "4a", 0, 0.4983, 0.9162]], "relaxed_in": "r²SCAN+rVV10", "starting_structure": "a calculated one from the Alexandria database"}, "values": {"filled_shells": {"Sc 3d": {"electrons_per_atom": 1.6, "centre_eV": -1.97, "lower_mark_eV": null, "upper_mark_eV": -0.9}, "Ga 4s": {"electrons_per_atom": 1.2, "centre_eV": -7.06, "lower_mark_eV": -11.7, "upper_mark_eV": -4.2}, "Ga 4p": {"electrons_per_atom": 1.9, "centre_eV": null, "lower_mark_eV": null, "upper_mark_eV": -1.6}, "Te 5s": {"electrons_per_atom": 1.8, "centre_eV": -10.5, "lower_mark_eV": -11.5, "upper_mark_eV": -8.2}, "Te 5p": {"electrons_per_atom": 4.8, "centre_eV": -1.98, "lower_mark_eV": -3.8, "upper_mark_eV": -0.7}}, "shares_within_0.3_eV_of_the_valence_band_top_percent": {"Te 5p": 89, "Sr 4d": 4, "Sc 3d": 3, "Ga 4p": 1, "Te 5s": 1, "the rest": 2}, "shares_within_0.3_eV_of_the_conduction_band_bottom_percent": {"Ga 4s": 31, "Te 5p": 30, "Sc 3d": 10, "Ga 4p": 8, "Sr 4d": 6, "Te 5s": 5, "the rest": 9}, "shares_of_the_highest_filled_state_percent": {"Te 5p": 91, "Sc 3d": 3, "Ga 4p": 2, "Sr 4d": 2, "Te 5s": 1, "the rest": 2}, "shares_of_the_lowest_empty_state_percent": {"Ga 4s": 35, "Te 5p": 32, "Ga 4p": 9, "Te 5s": 8, "Sr 4d": 6, "Sc 3d": 5, "the rest": 6}}, "ground_state": {"method": "r²SCAN+rVV10", "program": "our DFT code", "energy_above_hull_meV_per_atom": 16, "magnetic_order": "none"}, "notes_on_the_results": {"notes": ["Part of Ga 4p lies far down, among the s bands, which pull its lower mark down to −11.0 eV, and can pull its centre too, which comes out at −4.93 eV, so neither is given as a value.", "Part of Sc 3d lies far down, among the s bands, which pull its lower mark down to −6.5 eV, so that isn't given as a value."]}, "run_times": {"this_property": ["Our DFT code, r²SCAN+rVV10 single point with density of states, 2 runs (18 atoms, 147 k-points, 676-point k-mesh for the density of states): 3.5 to 4.2 min each on 16 vCPUs (AMD EPYC).", "Of these, the runs added for the analysis of the shells (methods run: r²SCAN+rVV10) used 56 vCPU-minutes.", "Of these, the runs added for the analysis of the band edges (methods run: r²SCAN+rVV10) used 66 vCPU-minutes.", "A calculation may also rest on runs that weren't added for it."]}}